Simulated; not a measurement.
{"formula": "Sr4In5Sn6", "space_group": "Cmc2_1", "property": "Bader charges", "method": {"name": "r²SCAN, with Bader's analysis of the density", "program": "our DFT code", "known_error": "In our tests on over 100 crystals, our DFT code's and VASP's mean charges of an element differed by 0.01 e in the median, and by about 0.3 e at most, in perchlorates, where our DFT code's match a calculation with all the electrons."}, "notes": ["Sites are numbered by element in the order of the structure's list, and are given only where an element's atoms differ by 0.05 e or more.", "A Bader charge is not an oxidation state: in a salt it's usually smaller, and in an alloy it also counts how the atoms share the space.", "Our own script averages the atoms' charges, and gives any maximum of the density on a bond between two like atoms of a non-metal or metalloid to those atoms.", "Electrons between the atoms, as in an electride, count as an atom's unless the density has a maximum there.", "The values leave out spin–orbit coupling.", "The remaining notes are on the crystal's structure and ground state.", "r²SCAN puts grey tin, the reference for Sn, about 0.1 eV per atom too far below white tin, the metal (against the real difference in Mehl et al., arXiv:2010.07168). So a metal's formation energy can be about 0.1 eV too high for each Sn atom, as our fit to measured intermetallics also finds, with a wide scatter. That changes its energy above the hull only where elemental Sn is a competing phase."], "values": {"mean_charges_e": {"Sr": 1.38, "In": -0.02, "Sn": -0.9}, "charges_of_unlike_sites_e": {"In1": 0.04, "In2": 0.07, "In3": -0.09, "In4": -0.04, "In5": -0.1, "Sn1": -0.79, "Sn2": -0.8, "Sn3": -0.84, "Sn4": -1.08, "Sn5": -0.8, "Sn6": -1.09}, "mean_basin_volumes_Å3": {"Sr": 21.6, "In": 29.6, "Sn": 39.7}}, "structure": {"cell": {"a": 4.848, "b": 21.815, "c": 17.885}, "sites": [["Sr", "4a", 0, 0.0142, 0], ["Sr", "4a", 0, 0.0385, 0.2706], ["Sr", "4a", 0, 0.1607, 0.806], ["Sr", "4a", 0, 0.1803, 0.4499], ["In", "4a", 0, 0.1507, 0.1323], ["In", "4a", 0, 0.3017, 0.1236], ["In", "4a", 0, 0.3442, 0.7783], ["In", "4a", 0, 0.3609, 0.4806], ["In", "4a", 0, 0.4409, 0.1888], ["Sn", "4a", 0, 0.1106, 0.6157], ["Sn", "4a", 0, 0.2141, 0.9885], ["Sn", "4a", 0, 0.2318, 0.2668], ["Sn", "4a", 0, 0.4259, 0.91], ["Sn", "4a", 0, 0.4291, 0.6335], ["Sn", "4a", 0, 0.4493, 0.3558]], "relaxed_in": "r²SCAN", "starting_structure": "a calculated one from the Alexandria database"}, "ground_state": {"method": "r²SCAN", "program": "our DFT code", "energy_above_hull_meV_per_atom": 24, "magnetic_order": "none"}, "run_times": {"this_property": ["Our DFT code, r²SCAN single point with Bader charges (30 atoms, 120 k-points): 1.9 min on 16 vCPUs (Intel Xeon)."]}}